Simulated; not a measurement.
{"formula": "YbTe", "space_group": "Fm-3m", "property": "relaxed structure and ground state", "method": {"name": "r²SCAN0", "program": "our DFT code", "in_general": "The crystal is relaxed with density functional theory in our DFT code, a plane-wave PAW code, using r²SCAN0, a hybrid of r²SCAN with a quarter of exact exchange, with spin. DFT starts from a learned potential's guess (PET-MAD or PET-OMat) where that lies near the starting structure, and from the starting structure too where the guess goes far. A few collinear magnetic orders are tried wherever a moment survives, and the relaxation keeps the starting symmetry unless such an order lowers it. All this is at 0 K, for perfectly ordered crystals, without zero-point energy, spin–orbit coupling, a Hubbard U or long-range dispersion forces. Here r²SCAN relaxes each crystal first and searches its magnetic orders. r²SCAN0 then relaxes it again on a coarser k-mesh, and its energy is corrected to the usual mesh by the change that r²SCAN shows between the two. In HSE06, where we tested it, that leaves an error of about 2 meV per atom in an insulator, and up to 20 in a metal. Where both functionals give a crystal no moments and a gap of over 0.15 eV, and r²SCAN shows that the coarser mesh displaces its structure, that is corrected in the same way.", "caveats": ["Spin–orbit coupling, which is left out, may narrow this gap. In our tests on 257 tellurides, pooled over methods from PBE and r²SCAN to hybrids and G₀W₀, it took 0.2 eV off the gap in the median, and up to 0.6.", "With divalent ytterbium a hybrid's gap can depend on the code. In HSE06, on the same structures of YbS, YbSe and YbTe, VASP's gap was narrower than that of our DFT code by 12 to 17%, which is about 0.1 eV. In those DFT code is probably nearer to HSE06's own result, since its all-electron and PAW gaps differed by 1% in YbSe, though no independent code has confirmed that. YbB₆ went the other way, with a small gap in VASP and none in our DFT code."]}, "notes": ["Yb's 4f electrons are in the valence. Functionals often place such levels poorly, and we haven't tested r²SCAN0 on them."], "structure": {"cell": {"a": 6.383}, "sites": [["Yb", "4a", 0, 0, 0], ["Te", "4b", 0.5, 0.5, 0.5]], "relaxed_in": "r²SCAN0", "starting_structure": "a measured one from the Crystallography Open Database", "before_relaxation": {"space_group": "Fm-3m", "cell": {"a": 6.366}, "sites": [["Yb", "4a", 0, 0, 0], ["Te", "4b", 0.5, 0.5, 0.5]]}}, "values": {"volume_Å3_per_atom": 32.5, "density_g_per_cm3": 7.68, "formation_energy_eV_per_atom": -2.024, "band_gap_eV": 2.16, "least_direct_gap_eV": 2.55, "magnetic_order": "none"}, "measured": ["Measured at an unlisted temperature: a = 6.366 Å (Colloques Internationaux du Centre National de la Recherche Scientifique 157, 397, 1967; COD 1540129). The relaxed volume is 0.8% larger."], "notes_on_the_results": {"notes": ["Relaxed YbTe: space group Fm-3m, 2 atoms in the primitive cell, 32.50 Å³ per atom, 7.68 g/cm³", "Neighbours: Yb has 6 Te at 3.19 Å [YbTe₆ octahedron]. Te has 6 Yb at 3.19 Å.", "Formation energy: −2.024 eV per atom, from fcc Yb (space group Fm-3m) and trigonal Te (space group P3_121).", "Magnetism: no moments. No lower state with moments came from a search in r²SCAN.", "r²SCAN0 began from r²SCAN's result, and ran on a coarser k-mesh. r²SCAN makes this crystal a metal, unlike r²SCAN0, so it can't correct the energy for that mesh, which may leave it off by up to about 20 meV per atom.", "r²SCAN had relaxed the crystal to 30.89 Å³ per atom.", "Band gap (r²SCAN0): 2.16 eV, indirect, from Γ to X. The least direct gap is 2.55 eV, at X. Spin–orbit coupling, which is left out, may narrow this gap. In our tests on 257 tellurides, pooled over methods from PBE and r²SCAN to hybrids and G₀W₀, it took 0.2 eV off the gap in the median, and up to 0.6. On this structure r²SCAN has no gap."]}, "run_times": {"this_calculation": ["Our DFT code, r²SCAN single point, 6 runs (2 atoms): from 2 s (9×9×9 k-mesh) to 7 s (1,024 k-points, spin-polarised, light settings) on 4 vCPUs (Intel Xeon), summing to 27 s.", "Our DFT code, r²SCAN relaxation, 2 runs (2 atoms): 12 s (11×11×11 k-mesh, 6 steps) and 35 s (15×15×15 k-mesh, 2 steps) on 4 vCPUs (Intel Xeon).", "Our DFT code, r²SCAN0 relaxation (2 atoms, 9×9×9 k-mesh, 4 steps): 4.3 min on 16 vCPUs (Intel Xeon).", "Our DFT code, r²SCAN single point with band energies (2 atoms, 9×9×9 k-mesh, bands at 132 k-points): 6 s on 4 vCPUs (Intel Xeon).", "Our DFT code, r²SCAN0 single point (2 atoms, 6×6×6 k-mesh): 5 s on 16 vCPUs (Intel Xeon).", "Our DFT code, r²SCAN0 single point with band energies (2 atoms, 6×6×6 k-mesh, bands at 1 k-point): 28 s on 16 vCPUs (Intel Xeon).", "Together these used 83 vCPU-minutes."]}}